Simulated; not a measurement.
{"formula": "SmMnSbO", "space_group": "P4/nmm", "property": "refractive index and optical absorption", "method": {"name": "r²SCAN by independent particles, moved to HSE06's gap, without excitons, local fields, phonons or spin–orbit coupling", "program": "our DFT code", "known_error": "We have no test on magnets or with 4f electrons held in the core, and in our tests on 54 other crystals with direct gaps over 1.2 eV, it missed the refractive index measured below the gap by 3% on average."}, "notes": ["Spin–orbit coupling, which is left out, narrows the band gap by an estimated 0.09 eV, and may move the onsets by as much.", "HSE06 can hold up moments and open a false gap in a compound that is really a metal, as many with one d electron or a mixed valence are.", "The onsets share the error of HSE06's gap. In our tests on eight chalcogenides of divalent manganese, HSE06 missed the measured gap by 0.3 eV on average, and was about 1 eV too narrow in the one oxide.", "Coordinates of k are in the reciprocal axes of the conventional cell.", "The remaining notes are on the crystal's structure and ground state.", "Sm is calculated as trivalent, with its 4f electrons held in the core, so their moment and levels are left out. Its PAW file is pslibrary's, regenerated with an added f projector that was set by agreement with VASP.", "Sm's empty 4f level may really lie below the conduction band, and narrow the gap.", "The ground state's values with spin–orbit coupling are our DFT code's without it, plus the changes that VASP finds in r²SCAN, since our DFT code can't add it with our PAW files that hold 4f electrons in the core.", "r²SCAN can choose the wrong magnetic order, or give one to a crystal that really has none."], "caution": "Some of these results are doubtful; see the notes after them.", "structure": {"origin_choice": 2, "cell": {"a": 4.135, "c": 9.51}, "sites": [["Sm", "2c", 0.25, 0.25, 0.3866], ["Mn", "2a", 0.75, 0.25, 0], ["Sb", "2c", 0.25, 0.25, 0.8154], ["O", "2b", 0.75, 0.25, 0.5]], "relaxed_in": "r²SCAN", "starting_structure": "a calculated one from the Materials Project"}, "values": {"refractive_index_at_long_wavelengths": 3.14, "electronic_permittivity": 9.88, "refractive_index_at_589_nm": 3.77, "birefringence_at_long_wavelengths": 0.202, "birefringence_at_589_nm": 0.0, "abbe_number": null, "onset_of_direct_absorption_at_1_per_μm_eV": 1.45, "onset_above_band_gap_eV": 0.44, "onset_of_direct_absorption_at_10_per_μm_eV": 2.27, "direct_absorption_at_589_nm_per_μm": 6.1, "efficiency_of_an_ideal_solar_cell_0.5_μm_thick_by_direct_absorption_percent": 19.9}, "ground_state": {"method": "r²SCAN", "program": "our DFT code", "energy_above_hull_meV_per_atom": 0, "magnetic_order_without_4f_moments": "antiferromagnetic"}, "notes_on_the_results": {"notes": ["Every transition is moved up by 0.40 eV, which makes the least direct gap 1.45 eV, as in HSE06. The band gap in HSE06 is 1.01 eV, and without phonons nothing is absorbed between the two.", "The transition across r²SCAN's least direct gap, at a point near k = (0, 0, 0.11), is allowed: its Kane energy 2|p|²/m is 1.85 eV, as a mean over polarisations (2.8 across c and 0.00 along c). That is summed over the 2 transitions within about 0.03 eV of the lowest.", "Some polarisation reaches 1 per μm at 1.45 eV, and at 1.84 eV all of them do, a spread of 0.39 eV. By axis, it is first reached at 1.45 eV across c and 1.84 eV along c.", "Up to 8 eV, the mean ε₂, smoothed, has peaks of 12 at 3.1 eV and 12 at 5.2 eV.", "Light of 589 nm lies above the direct gap, so the index there is the real part of a complex one, which we haven't tested and which can change fast with the wavelength. The index rises by 0.3049 from 656 to 486 nm, for an Abbe number of 9.1, which doesn't count, since the crystal absorbs at or near those wavelengths.", "Sunlight (AM1.5G) offers 47.8 mA/cm² above the band gap of 1.01 eV, of which a film 500 nm thick on a mirror, with no reflection at its front, absorbs 30.6 by direct transitions. With only the radiative loss of a perfect absorber with that gap, a film's efficiency would be 19.9%. With so indirect a gap a real film also absorbs with a phonon's help, as silicon does, and could be far more efficient.", "In a magnet one shift for all transitions is crude, and those within an ion's own shell, which colour many such crystals, are missing. If p, d or f levels of Sb form a band edge, spin–orbit coupling mixes them, which can shrink the spread between polarisations. The 4f electrons of Sm are held in the core, so every transition from or to them is missing, and the real crystal can absorb light below these onsets.", "The remaining notes are on the crystal's structure and ground state.", "Without a U, the gap in r²SCAN of a compound with moments on an open d shell can be several times too narrow."]}, "run_times": {"this_property": ["Our DFT code, HSE06 single point with band energies (8 atoms, 75 k-points, bands at 7 k-points, spin-polarised): 3.5 min on 16 vCPUs (AMD EPYC).", "Our DFT code, PBEsol+U single point (8 atoms, 16 k-points, spin-polarised): 8 s on 4 vCPUs (AMD EPYC).", "Our DFT code, HSE06 single point (8 atoms, 75 k-points, spin-polarised): 54 s on 16 vCPUs (AMD EPYC).", "Our DFT code, r²SCAN single point with independent-particle optics, 2 runs (8 atoms, 256 k-points, spin-polarised): 88 s (1 k-point for the optics, 32 empty bands) and 10 min (52 empty bands) on 4 vCPUs (AMD EPYC).", "Together these used 1.9 vCPU-hours."]}}